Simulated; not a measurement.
{"formula": "Sc2MnIr3Si4", "space_group": "P-4m2", "property": "orbital make-up of the electronic states", "method": {"name": "r²SCAN, with Löwdin's projections of the states", "program": "our DFT code", "known_error": "In our tests on 61 crystals, our DFT code and VASP agreed within 0.05 eV on a centre and 1 point on a share nine times in ten, but another choice of orbitals often changes a share by 10 to 60% of itself, and typically moves a centre by 0.1 eV, or by 0.3 for an early metal's d and 0.7 for a metal's p."}, "notes": ["Our DFT code projects the states on free atoms' orbitals, made orthogonal by Löwdin's method, and our own script averages over energy, so counts and shares are approximate.", "A shell's centre is the mean energy of the middle 80% of its filled states, over all its element's atoms, and its marks are the means around their 10% and 90% points. Its count includes its share of the bonds, so a formally empty shell has one too.", "Energies are from the Fermi level, and states are counted down to −12 eV, or −17 for Sc 3d and Si 3p. A shell may have gaps between its marks, so its centre is a mean and needn't be a level. Weight in a distant band can pull a mark far out, and the centre too.", "Densities of states are of both spins, and are converged to about 5%, except beside narrow peaks and in dips. Those at the Fermi level are averaged over about 0.1 eV, so beside a steep edge they take in its tail.", "The rest of the states lies in shells that aren't named, such as most elements' outer s, or in no orbital, as between the atoms. Most metals' empty p shells aren't projected on, so their neighbours' counts and shares take in part of that weight.", "The d shell of Sc is wide enough to take in part of the neighbours' states, so its weight in the filled states and at the Fermi level can be too high.", "These states are calculated without spin–orbit coupling, which would split Ir 5d.", "The remaining notes are on the crystal's structure and ground state.", "r²SCAN can give a metal moments that are too large, or that the real one lacks, and can choose the wrong order."], "caution": "The crystal's structure or ground state is in some doubt; see the notes after the results.", "structure": {"cell": {"a": 3.886, "c": 10.399}, "sites": [["Sc", "2g", 0, 0.5, 0.2425], ["Mn", "1a", 0, 0, 0], ["Ir", "1b", 0.5, 0.5, 0], ["Ir", "2g", 0, 0.5, 0.6335], ["Si", "1c", 0.5, 0.5, 0.5], ["Si", "1d", 0, 0, 0.5], ["Si", "2g", 0, 0.5, 0.8593]], "relaxed_in": "r²SCAN", "starting_structure": "a calculated one from the Alexandria database"}, "values": {"filled_shells": {"Sc 3d": {"electrons_per_atom": 1.8, "centre_eV": -2.21, "lower_mark_eV": -6.5, "upper_mark_eV": -0.2}, "Mn 3d": {"electrons_per_atom": 5.7, "centre_eV": -2.78, "lower_mark_eV": -5.0, "upper_mark_eV": -0.9}, "Ir 5d": {"electrons_per_atom": 8.2, "centre_eV": -3.61, "lower_mark_eV": -6.1, "upper_mark_eV": -1.5}, "Si 3p": {"electrons_per_atom": 2.9, "centre_eV": -4.23, "lower_mark_eV": -7.5, "upper_mark_eV": -0.8}}, "states_at_the_fermi_level_per_eV_per_atom": 0.53, "mean_states_per_eV_per_atom_in_ranges_from_the_fermi_level": {"−1.5 to 0 eV": 0.53, "−0.3 to 0 eV": 0.54, "0 to 0.3 eV": 0.53, "0 to 1.5 eV": 0.51}, "shares_at_the_fermi_level_percent": {"Sc 3d": 31, "Si 3p": 24, "Ir 5d": 24, "Mn 3d": 10, "the rest": 11}, "states_at_the_fermi_level_per_eV_per_atom_of_its_element": {"Sc 3d": 0.82, "Mn 3d": 0.54, "Ir 5d": 0.42, "Si 3p": 0.32}}, "ground_state": {"method": "r²SCAN", "program": "our DFT code", "energy_above_hull_meV_per_atom": 65, "magnetic_order": "antiferromagnetic", "kind_of_order_is_decided_in_this_method": false}, "notes_on_the_results": {"notes": ["Within 1.5 eV of the Fermi level the density of states, per eV and atom and averaged over about 0.1 eV, is highest (0.76) at +1.45 eV. Within 1.5 eV of the Fermi level it is lowest (0.32) at +0.70 eV.", "The remaining notes are on the crystal's structure and ground state.", "The magnetic order is undecided, since the lowest states are too close to rank with confidence.", "In its magnetic order, a distortion strains the crystal by up to 0.3%, which is averaged out in the structure that is given."]}, "run_times": {"this_property": ["Our DFT code, r²SCAN single point with density of states (20 atoms, 180 k-points, 1,071-point k-mesh for the density of states, spin-polarised): 3.6 min on 16 vCPUs (Intel Xeon)."]}}